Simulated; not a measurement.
{"formula": "CrRuRhSi", "space_group": "F-43m", "property": "plasma frequency and Fermi velocity", "method": {"name": "r²SCAN", "program": "The DFT code and BoltzTraP2 26.3.1", "known_error": "In our tests on 28 metals, its plasma frequencies missed the measured ones by 13% in the median and were mostly too high, most of all in the magnets Fe and FeSn, at 1.7 and 2.6 times the measured."}, "notes": ["BoltzTraP2 interpolated the bands from 299 irreducible k-points. The sums over the Fermi surface are at 300 K, without spin–orbit coupling, averaged over magnetic domains. The plasma frequency is Drude's, unscreened. All electrons are taken to have one mean free path λ, which isn't calculated. Correlations that make electrons heavier are left out.", "These are the figures of the magnetic order that is given, and can change much with that order.", "The remaining notes are on the crystal's structure and ground state.", "r²SCAN puts the magnetic metals Cr, Fe and Co too low in energy beside many of their compounds, so one that has been made can seem unstable, most of all where that element is among its competing phases.", "r²SCAN can give a metal moments that are too large, or that the real one lacks, and can choose the wrong order."], "caution": "The crystal's structure or ground state is in some doubt; see the notes after the results.", "structure": {"cell": {"a": 5.919}, "sites": [["Cr", "4a", 0, 0, 0], ["Ru", "4c", 0.25, 0.25, 0.25], ["Rh", "4d", 0.75, 0.75, 0.75], ["Si", "4b", 0.5, 0.5, 0.5]], "relaxed_in": "r²SCAN", "starting_structure": "a calculated one from the Alexandria database"}, "values": {"plasma_frequency_eV": 1.47, "rms_fermi_velocity_1e5_m_per_s": 1.01, "resistivity_times_mean_free_path_1e-16_ohm_m2": 27.2}, "ground_state": {"method": "r²SCAN", "program": "dft", "energy_above_hull_meV_per_atom": 65, "magnetic_order": "antiferromagnetic"}, "notes_on_the_results": {"notes": ["On their own k-mesh, these sums have 1.05 states per eV and atom at the Fermi level.", "The remaining notes are on the crystal's structure and ground state.", "In its magnetic order, a distortion shifts atoms by up to 0.05 Å, which is averaged out in the structure that is given."]}, "run_times": {"this_property": ["r²SCAN single point with band energies, 5 runs (16 atoms, 1,024 k-points, spin-polarised): from 24 s (bands at 49 k-points) to 6.4 min (bands at 320 k-points) on 16 vCPUs, summing to 10 min.", "BoltzTraP2, band interpolation and Boltzmann transport, 3 runs (16 atoms, 18 bands): from 5 s (49 irreducible k-points) to 6 s (299 irreducible k-points) on 4 vCPUs (AMD EPYC), summing to 16 s.", "Together these used 2.8 vCPU-hours."]}}